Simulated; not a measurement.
{"property": "core-level binding energies and their shifts (XPS)", "surface": "dried amorphous SiO₂, with strained, exposed Si and 1.4 free OH per nm²", "species": "BuSH (butanethiol), adsorbed whole. Its S is bonded to 1 Si of the surface.", "structure_from": "r²SCAN+rVV10 in our DFT code relaxed it, after a search with a learned potential. It's the lowest structure found in which the adsorbate stays whole, and its reactions, which may lead lower, weren't searched for.", "series": ["Core levels after adsorption of H2S and the thiols, RSH, on dried amorphous SiO₂, with strained, exposed Si and 1.4 free OH per nm², changing the group R", "Core levels after adsorption of butyl compounds, BuX, on dried amorphous SiO₂, with strained, exposed Si and 1.4 free OH per nm², changing the head group X", "Core levels after adsorption of BuSH on amorphous SiO₂, changing how the surface is ended"], "slab": "The slab was cut from a glass that the learned potential PET-MAD-S 1.6 quenched from the melt, and that r²SCAN+rVV10 relaxed to zero stress. Its lower part is held, and the cut bonds there are capped with H or OH. That potential chose which silanols to condense, and annealed the top, and r²SCAN+rVV10 then chose among several forms. Here its cell has 58 O, 29 Si, 18 H, 4 C and S in all, on 1.45 nm², which makes 0.69 of the added species per nm². This is one patch of 1.5 nm² of one glass, whose sites differ from each other and from other patches'. It has strained small rings, and hollows about 5 Å deep. Its two silanols are a vicinal pair, with no hydrogen bond. One top Si is strongly flattened, and may be unusually reactive. The clean face is metastable, as a rearranged form of a slab of 95 atoms lies about 2.4 eV lower in r²SCAN+rVV10.", "definition": "A binding energy is the energy that takes one electron out of that atom's core shell, with the other electrons relaxed and the nuclei held, as in the main line of an X-ray photoelectron spectrum (XPS). It counts from the clean face's vacuum level, with the substrate's own lines held where they are on the clean face, as spectra are aligned in practice. A measured spectrum counts from the sample's Fermi level, and so lies several eV lower, so it's the distances between the lines here, the substrate's included, that compare with one. A shift is this line less the other, so that a positive one is a higher binding energy. Its initial-state part is the change in the depth of the shell's Kohn–Sham level without a hole, and its final-state part is the rest, which is negative where the hole is better screened. Satellites, multiplets and vibrations are left out.", "method": "Plane-wave PAW DFT in VASP 6.6.1, in r²SCAN, HSE06 and PBEsol, all on that one structure, with a cutoff of 450 eV, real-space projectors, Gaussian smearing of 0.05 eV, the Γ point, and the Coulomb kernel cut off across the vacuum. The PAW files are O, Si_GW, H, C and S_GW. Each energy is the difference of two self-consistent total energies, with and without the hole (ΔSCF). The hole is spherical and has no spin, and the rest of the core is frozen. The runs have no spin. The electron leaves the slab. Our own classical correction turns the thin slab, with a hole in every cell, into a thick solid with one hole. It treats the hole as a charge in a layered dielectric (after Komsa and Pasquarello, Phys. Rev. Lett. 110, 095505, 2013), whose permittivity is the slab's own answer to a field in r²SCAN. With a hole the bands' fillings are held, with few or no empty bands, so VASP's warnings of too few bands and of their order are expected. The energy is minimised until a step gains under 3 meV, or for at most 16 steps (twice, if those still gain over 30), in PBEsol from the ground state's orbitals, and then in each other functional from the last one's. That aims at the state which grows out of the ground state, though where the hole pulls an empty level down, electrons can drift into it. Charges are Bader's, from critic2, and count the hole's own. They're only a rough guide to a shift, since a hole makes its atom's basin swell, and the border between two atoms of one element moves easily. So a species' gain of Bader electrons overstates what the hole draws from the slab, most of all where its atom is bonded to the surface. A bond here is a distance within about 0.4 Å of the sum of two covalent radii.", "scale": "The calculation gives only differences, so each functional is made to match one measured line of each element, which no shift depends on: S 2p3/2 at 170.2 eV in H2S gas (as given by Jolly, 1980); C 1s at 290.84 eV in CH4 gas (as given by Wang and Chong, 2025); Si 2p3/2 at 107.1 eV in SiH4 gas (our estimate from the 107.3 eV that Ozaki et al., 2016 give for Si 2p, which we take for the doublet's centre); O 1s at 539.9 eV in H2O gas (as given by Ozaki et al., 2016).", "known_errors": "Our lab check was on OH, water and small molecules on oxides, half of them on TiO₂. r²SCAN missed 14 measured shifts between two lines of one element in one sample by 0.30 eV on average, or 11% of their mean size (HSE06 by 0.31 eV and PBEsol by 0.29 eV), and by 1.1 at most, and had the right sign in 14 of the 14 of 0.2 eV or more. It missed 4 distances between lines of unlike elements by 0.34 eV on average, or 0.16% (HSE06 by 0.26 eV and PBEsol by 0.53 eV), and by 0.5 at most. That met our own marks. It had no case like this one, with such a species on this sort of substrate, so these values' errors may be larger. On the molecules by which we chose the PAW files, r²SCAN's shifts differed on average from those of all-electron PySCF, whose whole core relaxes, by 0.29 eV for S (6%; 6 molecules; 0.05 eV in the final-state part alone), 0.05 eV for C (1%; 10 molecules; 0.03 eV in the final-state part alone), 0.18 eV for Si (7%; 6 molecules; 0.11 eV in the final-state part alone) and 0.03 eV for O (2%; 8 molecules; 0.05 eV in the final-state part alone). In tests on a few insulators and semiconductors, a line moved by 0.03 eV on average and 0.16 at most with the holes twice as far apart, at the same coverage (21 holes, in PBEsol); by 0.03 eV on average and 0.10 at most with a thicker slab (9 holes, in PBEsol); by 0.01 eV on average and 0.08 at most with a finer k-mesh (15 holes, in PBEsol); by 0.03 eV on average and 0.13 at most with a cutoff of 600 eV and exact projectors (9 holes, in r²SCAN). Between our thin slabs of one compound, the distance of the substrate's own lines from each other varies by up to about 0.4 eV (0.7 in SrTiO₃). No shift of a surface species from a free molecule was checked against measurements, and such a one also has the error of the face's vacuum level. The lines are for this coverage, and include the field of the species in the other cells. In three PBEsol tests outside metals, a quarter of the coverage moved a line by 0.14 to 0.37 eV, or 14 to 27% of the species' change to the vacuum level. A line also depends on its structure: bonds 0.02 Å shorter moved one molecule's Hf 4f by 0.22 eV.", "substrate": {"about": "Its own lines are of a hole on one atom near the clean slab's middle, which is only 5 Å under its outermost atoms, moved by their initial-state shifts to the mean of that element's atoms there.", "binding_energy_eV": {"Si 2p3/2": {"r²SCAN": 108.81, "HSE06": 108.85, "PBEsol": 108.57}, "O 1s": {"r²SCAN": 538.17, "HSE06": 538.16, "PBEsol": 538.18}}, "standard_deviation_of_those_atoms'_levels_in_r²SCAN_eV": {"Si": 0.18, "O": 0.16}, "electronic_permittivity_in_the_slab's_middle_in_r²SCAN": 2.3, "change_of_the_vacuum_level_from_the_clean_face's_in_r²SCAN_eV": -0.76}, "lines": [{"line": "S 2p3/2", "atom": "S1", "which_is": "S in BuSH, bonded to H and C, and to Si of the surface", "atoms_like_it_with_itself": 1, "bond_lengths_ang": {"H": [1.34], "C": [1.83], "surface Si": [2.34]}, "height_over_the_clean_face's_outermost_heavy_atom_ang": 0.7, "binding_energy_eV": {"r²SCAN": 170.81, "HSE06": 170.88, "PBEsol": 170.75}, "shifts": [{"from": "free BuSH's S bonded to H and C", "eV": {"r²SCAN": 1.76, "HSE06": 1.81, "PBEsol": 1.66}, "initial-state_part_in_r²SCAN_eV": 2.82, "final-state_part_in_r²SCAN_eV": -1.06}], "in_r²SCAN": {"bader_charge_without_and_with_the_hole_e": [-0.12, -0.11], "species'_gain_of_bader_electrons_with_the_hole": 0.18, "correction_for_the_hole's_images_already_included_eV": 2.32}}, {"line": "C 1s", "atom": "C2", "which_is": "C in BuSH, bonded to 2 H, C and S", "atoms_like_it_with_itself": 1, "bond_lengths_ang": {"H": [1.09, 1.09], "C": [1.52], "S": [1.83]}, "height_over_the_clean_face's_outermost_heavy_atom_ang": 0.6, "binding_energy_eV": {"r²SCAN": 292.16, "HSE06": 292.23, "PBEsol": 292.11}, "shifts": [{"from": "free BuSH's C bonded to 2 H, C and S", "eV": {"r²SCAN": 0.87, "HSE06": 0.92, "PBEsol": 0.78}, "initial-state_part_in_r²SCAN_eV": 1.72, "final-state_part_in_r²SCAN_eV": -0.85}], "in_r²SCAN": {"bader_charge_without_and_with_the_hole_e": [-0.09, -1.05], "species'_gain_of_bader_electrons_with_the_hole": 0.14, "correction_for_the_hole's_images_already_included_eV": 2.33}}, {"line": "C 1s", "atom": "C3", "which_is": "C in BuSH, bonded to 3 H and C", "atoms_like_it_with_itself": 1, "bond_lengths_ang": {"H": [1.09, 1.09, 1.09], "C": [1.52]}, "height_over_the_clean_face's_outermost_heavy_atom_ang": -0.1, "binding_energy_eV": {"r²SCAN": 290.28, "HSE06": 290.28, "PBEsol": 290.25}, "shifts": [{"from": "free BuSH's C bonded to 3 H and C", "eV": {"r²SCAN": -0.37, "HSE06": -0.36, "PBEsol": -0.42}, "initial-state_part_in_r²SCAN_eV": 0.4, "final-state_part_in_r²SCAN_eV": -0.77}], "in_r²SCAN": {"bader_charge_without_and_with_the_hole_e": [0.01, -1.1], "species'_gain_of_bader_electrons_with_the_hole": 0.06, "correction_for_the_hole's_images_already_included_eV": 2.3}}, {"line": "C 1s", "atom": "C4", "which_is": "C in BuSH, bonded to 2 H and 2 C", "atoms_like_it_with_itself": 1, "bond_lengths_ang": {"H": [1.09, 1.1], "C": [1.52, 1.53]}, "height_over_the_clean_face's_outermost_heavy_atom_ang": 0.2, "binding_energy_eV": {"r²SCAN": 290.74, "HSE06": 290.76, "PBEsol": 290.73}, "shifts": [{"from": "free BuSH's C bonded to 2 H and 2 C (the one at 290.70 eV in r²SCAN, 1.52 and 1.53 Å from its heavy neighbours)", "eV": {"r²SCAN": 0.04, "HSE06": 0.05, "PBEsol": -0.02}, "initial-state_part_in_r²SCAN_eV": 0.8, "final-state_part_in_r²SCAN_eV": -0.76}], "in_r²SCAN": {"bader_charge_without_and_with_the_hole_e": [0.15, -1.05], "species'_gain_of_bader_electrons_with_the_hole": 0.07, "correction_for_the_hole's_images_already_included_eV": 2.32}}, {"line": "C 1s", "atom": "C5", "which_is": "C in BuSH, bonded to 2 H and 2 C", "atoms_like_it_with_itself": 1, "bond_lengths_ang": {"H": [1.1, 1.1], "C": [1.52, 1.53]}, "height_over_the_clean_face's_outermost_heavy_atom_ang": 0.2, "binding_energy_eV": {"r²SCAN": 291.21, "HSE06": 291.25, "PBEsol": 291.19}, "shifts": [{"from": "free BuSH's C bonded to 2 H and 2 C (the one at 290.65 eV in r²SCAN, 1.52 and 1.53 Å from its heavy neighbours)", "eV": {"r²SCAN": 0.56, "HSE06": 0.58, "PBEsol": 0.49}, "initial-state_part_in_r²SCAN_eV": 1.33, "final-state_part_in_r²SCAN_eV": -0.77}], "in_r²SCAN": {"bader_charge_without_and_with_the_hole_e": [0.05, -1.05], "species'_gain_of_bader_electrons_with_the_hole": 0.09, "correction_for_the_hole's_images_already_included_eV": 2.32}}, {"line": "Si 2p3/2", "atom": "Si6", "which_is": "surface Si bonded to 4 O, and to S of the species", "atoms_like_it_with_itself": 1, "bond_lengths_ang": {"O": [1.69, 1.72, 1.73, 1.73], "species S": [2.34]}, "height_over_the_clean_face's_outermost_heavy_atom_ang": -1.5, "binding_energy_eV": {"r²SCAN": 109.23, "HSE06": 109.34, "PBEsol": 108.98}, "shifts": [{"from": "the substrate's own line", "eV": {"r²SCAN": 0.42, "HSE06": 0.49, "PBEsol": 0.41}, "initial-state_part_in_r²SCAN_eV": 0.87, "final-state_part_in_r²SCAN_eV": -0.45}], "in_r²SCAN": {"bader_charge_without_and_with_the_hole_e": [3.16, 3.05], "correction_for_the_hole's_images_already_included_eV": 2.18}}], "agreement_of_the_functionals": {"shifts_whose_sign_they_agree_on": 5, "shifts_whose_sign_they_disagree_on": 0, "other_shifts_within_0.1_eV_of_zero_in_one_or_more": 1, "their_mean_span": "0.10 eV, or 15% of the shifts' mean size"}, "clean_face's_top_atoms'_binding_energies_in_r²SCAN_eV": ["Si bonded to 4 O, 1.1 Å deep: 109.34"], "structure": {"about": "In Å, with z along the outward normal. The atoms with lines are numbered, and the rest of the species and the slab's nearest atoms follow.", "cell_ang": [[12.048, 0.0, 0.0], [-0.184, 12.041, 0.0], [0.0, 0.0, 22.0]], "atoms": ["S1 0.00 0.00 0.00", "C2 1.82 0.06 -0.08", "C3 4.54 2.75 -0.71", "C4 3.93 1.39 -0.40", "C5 2.40 1.42 -0.45", "Si6 -0.84 0.35 -2.15", "H 4.24 3.10 -1.70", "H 4.23 3.50 0.02", "H 5.63 2.69 -0.70", "H 4.26 1.04 0.58", "H 4.29 0.65 -1.13", "H 2.04 2.16 0.27", "H 2.05 1.71 -1.44", "H 2.17 -0.28 0.89", "H 2.08 -0.71 -0.82", "H -0.20 1.22 0.52", "O 0.13 1.35 -3.11", "O -1.54 1.80 -1.53", "O 0.14 -1.01 -2.58", "O -2.35 -0.48 -2.06", "H 1.54 4.22 -0.75", "O 4.83 -0.55 -3.27", "O 3.57 4.47 -3.86", "O -2.17 0.84 -4.57", "O -4.08 1.46 -1.65", "O 3.91 1.79 -4.28", "O 1.88 5.12 -0.69", "O 2.25 -2.67 -3.05", "Si 1.29 -1.48 -3.63", "Si -2.87 2.61 -1.92", "Si 5.60 -1.75 -2.50", "O -5.21 -1.03 -1.64", "Si 0.23 2.08 -4.53", "Si -3.96 -0.09 -2.23", "O 4.44 -2.63 -1.66", "Si 3.17 3.16 -4.77", "O 2.32 -0.29 -4.06", "Si 3.85 0.15 -4.37", "O -2.00 -1.79 -4.46", "Si 3.19 -3.62 -2.14"]}, "run_times": ["the ground state of a slab in VASP, in PBEsol and then r²SCAN and then HSE06, with its answer to a field (110 atoms): 2,035 s on 16 vCPUs (AMD EPYC).", "a core hole of a slab in VASP, in PBEsol and then r²SCAN and then HSE06, 6 runs (110 atoms): 581 to 719 s each on 16 vCPUs (AMD EPYC)."]}